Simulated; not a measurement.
{"kind": "the pinning of a ferroelectric domain wall by a point defect", "material": "GaN", "phase": "wurtzite (P6₃mc), whose non-polar parent has flat hexagonal layers. That phase is assumed, and needn't be the stable one, nor switch in practice", "condition": "on its own relaxed lattice", "wall": "180° wall on (10-10), the zigzag inversion boundary IDB*", "defect": "Be in place of Ga, with a charge of −1", "site": "at (0.333, 0.667, 0) of the non-polar parent's cell", "method": "Plane-wave PAW DFT at 0 K, with no applied field and no zero-point energy, in our DFT code, whose builds are named with the runs below. The main method is r²SCAN+rVV10, on whose forces the structures were relaxed. The periodic cell has 216 sites and two walls, and is 25 Å long. Its vectors are held at the clean cell's, midway through a step. The defect repeats every 9.5 Å along the wall, one to 99 Å², and every energy is for that area. A uniform background balances its charge, with no correction. Its images make a charged sheet, whose field can attract a wall that is more polarisable than a domain. One wall was put at 4 places, 2.8 Å apart. At each, the defect began on its own site, wherever the switching had carried that, and its diffusion wasn't searched. Deep in a domain the defect lies 7.3 Å or more from either wall. Each time DFT relaxed it, the learned potential PET-MAD then relaxed 11 shaken copies, and DFT tried the lowest other forms that it found, and those from the wall's other places, if any. A wall's stated distance leaves out any slide or lean of under a fifth of a step. At its lowest place, the host's moves and any empty site count from a clean cell whose wall lies only about there, which can shift them by 0.1 Å or more. A climbing elastic band joins each place to the next. It began on the clean wall's path, and on another too where PET-MAD found a lower one from other orders of the moving rows. The wall was held flat, so that all the rows of atoms in one plane reverse together, and PET-MAD proposed the band's steps. A wall that moves row by row meets lower barriers. The values in r²SCAN, PBEsol, LDA and HSE06 are single points on the main method's structures, stretched to each one's own lattice, which tend to agree better than separate relaxations would. Our DFT code's energies are on a shifted 2×2×1 k-mesh, at a cutoff of 540 eV (510 in HSE06). Its search for lower electronic states was on for each of those points, which were closed shells, without spin.", "numerical_checks": "For 55 cases in AlN, GaN and ZnO, a cell of 1.5 or 2 times the area, with longer columns, changed 54 bindings by 0.012 eV on average (7% of their mean size, and 0.15 eV at most, though some under 0.04 eV rose by half or more), and one by 0.22 eV, or 46% (GaN's N vacancy with a charge of +3, which took another form in the wider cell). But the barrier through the defect, less the clean wall's, fell in 46 of the 47 that have one, on average by about 100% of its mean size, and in nine enough to change its sign. For three defects in PbTiO₃, at 2.25 times the area, those two changes were 27% and 87%. For six at HfO₂'s Pbca wall, at twice the area, they were 7% and 104%, and for a charged vacancy the second changed sign. At another of HfO₂'s (010) walls three bindings fell by 8 to 38%, most for a charged vacancy that had held the wall partway through a step. So barriers, and such bindings, hold only for the cell that is named. Other walls of fluorites, and the niobates, hadn't been compared so. In 16 cases VASP's bindings on the same structures differed by 4% on average. Three times as many shaken copies changed none of 15 defects in AlN, HfO₂ and PbTiO₃ by over 1 meV, but shakes can miss a lower form altogether. Only fluorites can have had such starts, and the method says if they did. ", "series": ["The 180° wall on (10-10), the zigzag inversion boundary IDB*, in GaN, on its own relaxed lattice, with a defect at (0.333, 0.667, 0) of the non-polar parent's cell, in a supercell of 216 sites, changing the defect"], "lab_check": "No measured barrier or binding energy was found, nor any directly measured wall energy, so those are unchecked. The main method met five of six marks on walls' structure and gap, which were set beforehand. At GaN's (10-10) wall one domain's Ga layers lie 7.5 pm along c from the other's N layers, against a measured 8 ± 1 (7% less), and the wall expands by 4.7 pm, against 0 ± 4, which is the miss (1.7% of the planes' spacing; Labat et al., doi:10.1021/acsnano.5b03857). That plane is lower than (11-20), as is seen. The gap there is unchanged within 0.4%, where luminescence suggests a fall of 0.55% (arXiv:1607.04036). That met its mark only barely, so small changes of a gap shouldn't be trusted. In GaN with 31% Sc, the steps between facing columns are 2% larger for the metals, and 15% smaller for N, than those imaged in a film that its authors modelled at that share (arXiv:2312.08645).", "frame": "The wall lies in the xy plane, with the domain A above it and B below, and a step moves it upwards, so that B grows. From the non-polar parent, A's cations are shifted against its anions towards +x, and B's towards −x, and at a 90° wall both towards +z as well. A row is a line of atoms along x.", "meanings": "The binding energy is how far the lowest of the wall's places lies below the defect deep in the domain that it prefers. It's about zero or negative for a defect that repels the wall. The highest climb is the largest rise from any place to a later one as the wall passes, where steps beyond those calculated are taken to have the clean barrier.", "binding_energy_eV": {"r²SCAN+rVV10": 0.146, "r²SCAN": 0.148, "PBEsol": 0.131, "LDA": 0.138, "HSE06": 0.152}, "energy_deep_in_B_less_that_deep_in_A_eV": {"r²SCAN+rVV10": 0.0, "r²SCAN": 0.0, "PBEsol": 0.0, "LDA": 0.0, "HSE06": 0.0}, "clean_wall's_barrier_eV": {"r²SCAN+rVV10": 3.439, "r²SCAN": 3.418, "PBEsol": 3.305, "LDA": 3.459, "HSE06": 3.425}, "barrier_of_the_step_through_the_defect_upwards_and_downwards_eV": {"r²SCAN+rVV10": [3.382, 3.249], "r²SCAN": [3.355, 3.219], "PBEsol": [3.247, 3.131], "LDA": [3.392, 3.269], "HSE06": [3.355, 3.213]}, "highest_climb_to_pass_the_defect_upwards_and_downwards_eV": {"r²SCAN+rVV10": [3.586, 3.585], "r²SCAN": [3.566, 3.566], "PBEsol": [3.436, 3.436], "LDA": [3.597, 3.597], "HSE06": [3.577, 3.577]}, "agreement": "The methods agree on the sign of the defect's binding energy to the wall, and span 14% of the largest value. The methods agree on the sign of the barrier of the step through the defect, as the mean of its two directions, less the clean wall's, and span 18% of the largest value. The methods agree on the sign of the highest climb to pass the defect, in the harder direction, less the clean wall's barrier, and span 14% of the largest value.", "as_the_wall_passes": {"states": ["defect deep in A", "wall 3.7 Å below the defect", "top of band 1", "wall 0.9 Å below the defect", "top of band 2", "wall 1.8 Å above the defect", "top of band 3", "wall 4.6 Å above the defect", "defect deep in B"], "energies_eV": {"r²SCAN+rVV10": [0.0, -0.031, 3.378, -0.146, 3.235, -0.014, 3.417, 0.014, 0.0], "r²SCAN": [0.0, -0.031, 3.357, -0.148, 3.207, -0.011, 3.397, 0.013, 0.0], "PBEsol": [0.0, -0.029, 3.241, -0.131, 3.116, -0.015, 3.282, 0.012, 0.0], "LDA": [0.0, -0.03, 3.394, -0.139, 3.254, -0.015, 3.435, 0.012, 0.0], "HSE06": [0.0, -0.03, 3.365, -0.152, 3.203, -0.01, 3.406, 0.013, 0.0]}}, "in_r²SCAN+rVV10": {"clean_wall_energy_mJ_per_m2": 343, "single_domain": {"lattice_Å": {"a": 3.177, "c": 5.174}, "change_of_polarisation_as_the_wall_passes_by_Berry_phases_µC_per_cm2": 268.4}, "deep_in_A": {"Be in place of Ga": {"distances_to_the_nearest_counter_ions_Å": [1.82, 1.82, 1.82, 1.82, 3.25], "Bader_charge": 1.73}, "furthest_move_of_a_host_atom": "N, by 0.13 Å"}, "deep_in_B": {"Be in place of Ga": {"distances_to_the_nearest_counter_ions_Å": [1.82, 1.82, 1.82, 1.82, 3.26], "Bader_charge": 1.73}, "furthest_move_of_a_host_atom": "N, by 0.13 Å"}, "at_the_lowest_of_the_wall's_places": {"Be in place of Ga": {"distances_to_the_nearest_counter_ions_Å": [1.8, 1.8, 1.83, 1.84, 3.28], "Bader_charge": 1.73}, "furthest_move_of_a_host_atom": "N, by 0.14 Å"}}, "from_the_last_filled_level_to_the_first_empty_one_on_the_k-mesh_deep_in_A_deep_in_B_and_at_the_lowest_place_eV": {"about": "The charged sheet bends the bands across this cell, which can narrow these by 1 eV or more, and in a squat cell its images can widen them. So they're neither the crystal's gap nor a lone defect's level.", "r²SCAN+rVV10": [3.12, 3.12, 3.04], "HSE06": [3.93, 3.93, 3.86], "with_the_walls_and_no_defect": {"r²SCAN+rVV10": 3.28, "HSE06": 4.11}}, "structure_in_r²SCAN+rVV10": {"about": "The atoms within 3.9 Å of the defect at the lowest of the wall's places, in Å from it.", "atoms": ["Be 0.000 0.000 0.000", "N -0.626 -1.484 0.811", "N -0.626 1.484 0.811", "N 1.826 0.000 0.027", "N -0.172 0.000 -1.828", "Ga 1.776 0.000 -1.885", "Ga -0.030 -1.562 2.649", "Ga -0.030 1.562 2.649", "Ga 2.519 -1.564 0.851", "Ga 2.519 1.564 0.851", "Ga -2.553 -1.558 0.831", "Ga -2.553 1.558 0.831", "Ga -0.057 -3.129 0.001", "Ga -0.057 3.129 0.001", "Ga -0.749 1.555 -2.768", "Ga -0.749 -1.555 -2.768", "N -3.278 0.000 -0.017", "N -0.668 0.000 3.622", "N 1.920 -1.589 2.714", "N 1.920 1.589 2.714", "N 1.929 -3.178 -0.013", "N 1.929 3.178 -0.013", "N -0.130 -3.178 -1.947", "N -0.130 3.178 -1.948", "Ga -3.319 0.000 -1.947"]}, "run_times": ["r²SCAN+rVV10 relaxation of the unit cell in our DFT code, with starts or steps proposed by the learned potential PET-MAD, and its Berry phases (4 atoms): 25 s on 8 vCPUs (AMD EPYC).", "r²SCAN+rVV10 relaxations and elastic bands of a clean wall in our DFT code, with starts or steps proposed by the learned potential PET-MAD (36 atoms): 317 s on 8 vCPUs (AMD EPYC).", "r²SCAN+rVV10 single points in our DFT code, with a search for lower electronic states (36 atoms): 57 s on 8 vCPUs (AMD EPYC).", "r²SCAN+rVV10 relaxations and elastic bands of the clean wall in the defect's cell, in our DFT code, with starts or steps proposed by the learned potential PET-MAD (216 atoms): 1,372 s on 32 vCPUs (AMD EPYC).", "r²SCAN+rVV10 relaxations of the defect with the wall at one place, in our DFT code, with starts or steps proposed by the learned potential PET-MAD, 6 runs (216 atoms): 148 to 286 s each on 16 vCPUs (AMD EPYC, Intel Xeon).", "r²SCAN+rVV10 relaxations in our DFT code, where the defect's forms at the wall's places differed, from each other's: 5 s on 16 vCPUs (AMD EPYC).", "r²SCAN+rVV10 elastic bands of one step of the wall, in our DFT code, with starts or steps proposed by the learned potential PET-MAD, 3 runs (216 atoms): 977 to 1,426 s each on 16 vCPUs (AMD EPYC).", "r²SCAN+rVV10 single points in our DFT code, with a search for lower electronic states, 2 runs (216 atoms): 288 to 470 s each on 16 vCPUs (AMD EPYC).", "r²SCAN relaxation of the unit cell in our DFT code, with starts or steps proposed by the learned potential PET-MAD, and its Berry phases (4 atoms): 25 s on 8 vCPUs (AMD EPYC).", "r²SCAN single points in our DFT code, with a search for lower electronic states, 2 runs (216 atoms): 179 to 488 s each on 16 vCPUs (AMD EPYC).", "PBEsol relaxation of the unit cell in our DFT code, with starts or steps proposed by the learned potential PET-MAD, and its Berry phases (4 atoms): 22 s on 8 vCPUs (AMD EPYC).", "PBEsol single points in our DFT code, with a search for lower electronic states, 2 runs (216 atoms): 154 to 527 s each on 16 vCPUs (AMD EPYC).", "LDA relaxation of the unit cell in our DFT code, with starts or steps proposed by the learned potential PET-MAD, and its Berry phases (4 atoms): 28 s on 8 vCPUs (AMD EPYC).", "LDA single points in our DFT code, with a search for lower electronic states, 2 runs (216 atoms): 149 to 298 s each on 16 vCPUs (AMD EPYC).", "HSE06 relaxation of the unit cell in our DFT code, with starts or steps proposed by the learned potential PET-MAD (4 atoms): 28 s on 8 vCPUs (AMD EPYC).", "HSE06 single points in our DFT code, with a search for lower electronic states, 2 runs (216 atoms): 109 to 197 s each on one H200."]}